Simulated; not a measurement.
{"formula": "Tm", "space_group": "P6_3/mmc", "property": "relaxed structure and ground state", "method": {"name": "rev-vdW-DF2", "program": "VASP 6.6.1", "in_general": "The crystal is relaxed with density functional theory in VASP, a plane-wave PAW code, using rev-vdW-DF2, a nonlocal van der Waals functional, with spin. DFT starts from a learned potential's guess (PET-MAD or PET-OMat) where that lies near the starting structure, and from the starting structure too where the guess goes far. A few collinear magnetic orders are tried wherever a moment survives, and the relaxation keeps the starting symmetry unless such an order lowers it. All this is at 0 K, for perfectly ordered crystals, without zero-point energy, spin–orbit coupling or a Hubbard U. VASP gives the energies, forces and stresses, and our own optimiser moves the atoms and the cell, with the stress corrected for the finite cutoff.", "caveats": ["Holding 4f in the core can leave false steps in formation energy against La and Lu, which keep it in the valence. We haven't measured them in rev-vdW-DF2. A frozen 4f shell overstates the lanthanides' contraction. In our r²SCAN tests against measured cells, insulators' volumes were typically 2% too large with Pr or Nd and 1 to 2% too small with Dy to Tm, against 0.5% too large with Y, La or Lu.", "Our PAW files hold the 4f electrons of Tm in the core, as those of a trivalent ion, so its 4f moments and levels are left out unless a method treats that shell by name."]}, "notes": ["Tm is calculated as trivalent, with its 4f electrons held in the core, so their moment and levels are left out.", "Holding 4f in the core can leave false steps in formation energy against La and Lu, which keep it in the valence. We haven't measured them in rev-vdW-DF2. A frozen 4f shell overstates the lanthanides' contraction. In our r²SCAN tests against measured cells, insulators' volumes were typically 2% too large with Pr or Nd and 1 to 2% too small with Dy to Tm, against 0.5% too large with Y, La or Lu."], "values": {"volume_Å3_per_atom": 29.24, "density_g_per_cm3": 9.59, "formation_energy_eV_per_atom": 0.0, "band_gap_eV": 0.0, "magnetic_order_without_4f_moments": "none"}, "structure": {"cell": {"a": 3.517, "c": 5.459}, "sites": [["Tm", "2c", "1/3", "2/3", 0.25]], "relaxed_in": "rev-vdW-DF2", "starting_structure": "a measured one from the Crystallography Open Database", "before_relaxation": {"space_group": "P6_3/mmc", "cell": {"a": 3.543, "c": 5.571}, "sites": [["Tm", "2c", "1/3", "2/3", 0.25]]}}, "measured": ["Measured at an unlisted temperature: a = 3.543 Å and c = 5.571 Å (Harris and Raynor, Journal of the Less-Common Metals 17, 336, 1969; COD 1540058). The relaxed volume is 3.4% smaller."], "notes_on_the_results": {"notes": ["Relaxed Tm: space group P6_3/mmc, 2 atoms in the primitive cell, 29.24 Å³ per atom, 9.59 g/cm³", "Neighbours: Tm has 12 Tm (6 at 3.40 and 6 at 3.52 Å) [anticuboctahedron].", "Formation energy: 0.000 eV per atom, from hcp Tm (space group P6_3/mmc).", "Magnetism: no moments. No lower state came from starting with parallel or opposed spins. Tm's 4f moment is left out, since its 4f electrons are held in the core.", "Band gap (rev-vdW-DF2): none, so it is a metal. The density of states at the Fermi level, averaged over about 0.1 eV, is 1.64 per eV per atom."]}, "run_times": {"this_calculation": ["VASP, rev-vdW-DF2 single point, 7 runs (light settings): from 10 s (2 atoms, 847 k-points) to 2.1 min (4 atoms, 504 k-points, spin-polarised) on 16 vCPUs, summing to 3.9 min.", "The learned potential PET-OMat, finite-difference Hessian to precondition DFT's relaxation, 2 runs (2 atoms): 12 to 13 s each on 4 vCPUs (AMD EPYC).", "VASP, rev-vdW-DF2 relaxation, 2 runs (2 atoms, 3 steps): 17 s (968 k-points) and 59 s (2,250 k-points) on 16 vCPUs (AMD EPYC).", "VASP, rev-vdW-DF2 single point with band energies (2 atoms, 847 k-points, bands at 174 k-points): 23 s on 16 vCPUs (Intel Xeon).", "Together these used 91 vCPU-minutes."]}}